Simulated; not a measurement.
{"material": "monolayer ZrSe₂ on Ti(10-11)", "family": "contacts to monolayer semiconductors", "design": {"channel": "ZrSe2", "contact": "Ti", "face": "(10-11)"}, "system": "monolayer ZrSe₂ on Ti(10-11)", "channel": "ZrSe₂", "contact": "Ti", "contact_structure": "hcp", "contact_face": "(10-11)", "method": "One unstrained sheet on a slab of the contact, relaxed in r²SCAN+rVV10 by our DFT code, with 0.1 eV of Gaussian smearing, from a structure that the learned potential PET-MAD had chosen and relaxed. The free sheet's HSE06 band edges, with spin–orbit shifts from r²SCAN in VASP, are placed by the electrostatic potential at the sheet's innermost atoms. The values are the cells' weighted mean.", "check_against_measurements": {"summary": "Against published spectra of 18 monolayers on clean conductors (such as those of Bruix et al.), hole barriers were 0.20 eV off (root mean square, and 0.64 at worst), and the change from one channel to another 0.13 eV off, while three monolayer transistors' electron barriers (Xing et al. and Liu et al.) were 0.16 to 0.63 eV under the calculated ones. The change from one contact to another is much less sure: in those spectra it was 0.23 eV off, no better than predicting no change (0.20), and in devices, mostly of thicker flakes that were calculated as one sheet, it was 0.34 eV off against 0.42, a gain that rests on one laboratory's series, with only 5 of 14 large calculated changes measured at half their size or more. One more measured contact gave no result, as its relaxation didn't settle. A later comparison, with one spectrum each of MoSSe, WSSe, PtTe₂, phosphorene, arsenene and PbI₂ (such as that of Sakano et al.), was worse: their hole barriers were 0.38 eV off (0.73 for phosphorene), and a change of channel 0.41 eV, against 0.73 for predicting none. Beyond those, only the dichalcogenides of Mo and W, PtSe₂, InSe and GaSe were compared. The other properties, the metallic compounds and most of the other contacts weren't.", "properties": {"electron barrier": {"bar": "missed, with an error of 0.23 eV in a change of contact in spectra, against 0.20 for predicting no change, though it met the bar in devices and, over all the spectra, for a change of channel", "least_change_taken_as_resolved": "0.45 eV"}, "hole barrier": {"bar": "missed, with an error of 0.23 eV in a change of contact in spectra, against 0.20 for predicting no change, though it met the bar in devices and, over all the spectra, for a change of channel", "least_change_taken_as_resolved": "0.45 eV"}}, "failed": {"a barrier's change between two contacts, against spectra": "an error in a change of 0.23 eV, against a bar of 0.40 and 0.20 for predicting no change, though it beat that against devices"}}, "limits": "This is an ideal, clean and static contact to an undoped sheet, unlike a metal that is evaporated straight onto one. The free sheet's edges are moved rigidly, which leaves out the contact's screening of the gap and the mixing of their states. Barriers read from transistors can be far lower. Only pure Fe, Co and Ni have spin, and no charge density wave is looked for, though a contact's free top layer can relax into one. The sheet can shift one thin slab's work function by up to about 0.3 eV.", "caution": "Some of these results are doubtful; see the notes after them.", "definitions": "The electron barrier is the sheet's conduction edge less the Fermi level, and the hole barrier the Fermi level less its valence edge. The spacing is between the two facing planes of atoms. The work of separation parts the two without letting either relax.", "free_sheet": {"structure": "1T", "lattice_A": [3.792, 3.792], "ionisation_energy_eV": 6.015, "electron_affinity_eV": 4.972}, "values": {"electron_barrier_eV": 0.374, "hole_barrier_eV": 0.668, "work_function_of_slab_underside_eV": 4.166, "vacuum_level_change_on_adding_sheet_eV": 0.829, "rigid_work_of_separation_J_per_m2": 2.616, "spacing_between_outer_planes_A": 1.797}, "cells": [{"contact_thickness": "8 planes", "contact_strains": [0.0307, -0.0437], "area_A2": 137.0, "weight": 0.5, "values": {"electron_barrier_eV": 0.377, "hole_barrier_eV": 0.666, "work_function_of_slab_underside_eV": 4.163, "vacuum_level_change_on_adding_sheet_eV": 0.834, "rigid_work_of_separation_J_per_m2": 2.608, "spacing_between_outer_planes_A": 1.8}, "largest_force_eV_per_A": 0.031, "structure_from_learned_potential": {"cell_A": [[0.0, 6.568, 0.0], [-20.858, -3.284, 0.0], [0.0, 0.0, 26.065]], "symbols": ["Zr", "Se", "Se", "Zr", "Se", "Se", "Zr", "Se", "Se", "Zr", "Se", "Se", "Zr", "Se", "Se", "Zr", "Se", "Se", "Zr", "Se", "Se", "Zr", "Se", "Se", "Zr", "Se", "Se", "Zr", "Se", "Se", "Zr", "Se", "Se", "Ti", "Ti", "Ti", "Ti", "Ti", "Ti", "Ti", "Ti", "Ti", "Ti", "Ti", "Ti", "Ti", "Ti", "Ti", "Ti", "Ti", "Ti", "Ti", "Ti", "Ti", "Ti", "Ti", "Ti", "Ti", "Ti", "Ti", "Ti", "Ti", "Ti", "Ti", "Ti", "Ti", "Ti", "Ti", "Ti", "Ti", "Ti", "Ti", "Ti", "Ti", "Ti", "Ti", "Ti", "Ti", "Ti", "Ti", "Ti", "Ti", "Ti", "Ti", "Ti", "Ti", "Ti", "Ti", "Ti", "Ti", "Ti", "Ti", "Ti", "Ti", "Ti", "Ti", "Ti", "Ti", "Ti", "Ti", "Ti", "Ti", "Ti", "Ti", "Ti"], "positions_A": [[-22.758, 4.412, 17.642], [-22.869, 6.696, 18.964], [-20.858, 5.367, 15.819], [-19.01, 4.378, 17.526], [-19.162, 6.576, 19.011], [-17.098, 5.268, 15.79], [-20.988, 7.715, 17.307], [-20.905, 9.785, 19.058], [-19.029, 8.861, 15.735], [-15.24, 4.184, 17.434], [-15.293, 6.389, 18.949], [-13.232, 5.266, 15.762], [-17.249, 7.494, 17.468], [-17.133, 9.703, 19.003], [-15.362, 8.49, 15.792], [-11.536, 4.145, 17.606], [-11.461, 6.423, 18.983], [-9.653, 5.099, 15.963], [-13.351, 7.471, 17.433], [-13.447, 9.603, 19.057], [-11.552, 8.604, 15.697], [-7.729, 4.28, 17.686], [-7.638, 6.603, 18.918], [-6.046, 5.409, 15.769], [-9.596, 7.467, 17.291], [-9.603, 9.599, 19.065], [-7.768, 8.895, 15.761], [-3.928, 4.464, 17.368], [-3.947, 6.614, 18.953], [-2.102, 5.728, 15.81], [-5.775, 7.706, 17.262], [-5.7, 9.794, 18.977], [-3.61, 8.831, 15.806], [-18.902, -1.91, 14.092], [-16.239, 0.196, 13.919], [-9.416, -0.603, 13.695], [-13.691, 2.259, 13.92], [-7.05, 0.611, 14.091], [-11.418, 4.115, 14.135], [-0.252, -0.412, 14.112], [-5.229, 2.588, 13.936], [-2.712, 4.132, 14.026], [-16.535, 3.165, 13.724], [-14.264, -1.725, 13.44], [-7.541, 4.093, 13.863], [-12.106, 0.208, 13.784], [-4.941, 5.504, 13.473], [-9.673, 2.002, 13.8], [-18.895, 1.199, 13.474], [-2.786, 0.889, 13.669], [-0.408, 2.717, 13.434], [-18.896, 3.311, 11.738], [-16.578, -1.433, 11.738], [-9.626, 4.041, 11.738], [-14.261, 0.392, 11.738], [-7.308, -0.703, 11.738], [-11.943, 2.216, 11.738], [-0.356, 4.771, 11.738], [-4.99, 1.122, 11.738], [-2.673, 2.946, 11.738], [-17.024, 1.248, 11.411], [-14.706, 3.072, 11.411], [-7.754, 1.978, 11.411], [-12.389, -1.672, 11.411], [-5.436, 3.802, 11.411], [-10.071, 0.153, 11.411], [-19.341, -0.577, 11.411], [-3.118, 5.627, 11.411], [-0.801, 0.883, 11.411], [-19.251, 1.514, 9.486], [-16.934, 3.338, 9.486], [-9.981, 2.243, 9.486], [-14.616, -1.406, 9.486], [-7.664, 4.068, 9.486], [-12.299, 0.419, 9.486], [-0.711, 2.973, 9.486], [-5.346, -0.676, 9.486], [-3.028, 1.149, 9.486], [-17.379, -0.55, 9.07], [-15.062, 1.275, 9.07], [-8.109, 0.18, 9.07], [-12.744, 3.099, 9.07], [-5.792, 2.005, 9.07], [-10.427, 4.924, 9.07], [-19.697, -2.374, 9.07], [-3.474, 3.829, 9.07], [-1.156, 5.654, 9.07], [-19.607, -0.284, 7.35], [-17.289, 1.54, 7.35], [-10.337, 0.446, 7.35], [-14.972, 3.365, 7.35], [-8.019, 2.27, 7.35], [-12.654, -1.379, 7.35], [-1.066, 1.176, 7.35], [-5.702, 4.095, 7.35], [-3.384, 5.919, 7.35], [-17.735, -2.348, 7.0], [-15.417, -0.523, 7.0], [-8.464, 4.951, 7.0], [-13.1, 1.302, 7.0], [-6.147, 0.207, 7.0], [-10.782, 3.126, 7.0], [-20.052, 2.396, 7.0], [-3.83, 2.031, 7.0], [-1.512, 3.856, 7.0]]}, "structure_after_dft": {"cell_A": [[0.0, 6.568, 0.0], [-20.858, -3.284, 0.0], [0.0, 0.0, 26.065]], "symbols": ["Zr", "Se", "Se", "Zr", "Se", "Se", "Zr", "Se", "Se", "Zr", "Se", "Se", "Zr", "Se", "Se", "Zr", "Se", "Se", "Zr", "Se", "Se", "Zr", "Se", "Se", "Zr", "Se", "Se", "Zr", "Se", "Se", "Zr", "Se", "Se", "Ti", "Ti", "Ti", "Ti", "Ti", "Ti", "Ti", "Ti", "Ti", "Ti", "Ti", "Ti", "Ti", "Ti", "Ti", "Ti", "Ti", "Ti", "Ti", "Ti", "Ti", "Ti", "Ti", "Ti", "Ti", "Ti", "Ti", "Ti", "Ti", "Ti", "Ti", "Ti", "Ti", "Ti", "Ti", "Ti", "Ti", "Ti", "Ti", "Ti", "Ti", "Ti", "Ti", "Ti", "Ti", "Ti", "Ti", "Ti", "Ti", "Ti", "Ti", "Ti", "Ti", "Ti", "Ti", "Ti", "Ti", "Ti", "Ti", "Ti", "Ti", "Ti", "Ti", "Ti", "Ti", "Ti", "Ti", "Ti", "Ti", "Ti", "Ti", "Ti"], "positions_A": [[-22.876, 4.369, 17.696], [-22.906, 6.697, 18.884], [-20.96, 5.193, 15.803], [-19.063, 4.353, 17.57], [-19.242, 6.588, 18.88], [-17.241, 5.248, 15.739], [-21.151, 7.626, 17.018], [-20.96, 9.678, 18.944], [-19.079, 8.854, 15.736], [-15.261, 4.103, 17.153], [-15.312, 6.321, 18.842], [-13.192, 5.32, 15.792], [-17.19, 7.458, 17.443], [-17.145, 9.688, 18.901], [-15.416, 8.388, 15.694], [-11.604, 4.378, 17.782], [-11.506, 6.606, 19.04], [-9.755, 5.112, 16.042], [-13.446, 7.579, 17.368], [-13.523, 9.662, 19.0], [-11.573, 8.706, 15.705], [-7.752, 4.21, 17.704], [-7.674, 6.582, 18.856], [-6.154, 5.394, 15.742], [-9.578, 7.511, 17.227], [-9.679, 9.623, 19.066], [-7.827, 8.965, 15.732], [-3.998, 4.504, 17.33], [-4.044, 6.605, 18.959], [-2.243, 5.792, 15.78], [-5.851, 7.72, 17.158], [-5.727, 9.766, 18.962], [-3.617, 8.846, 15.835], [-18.99, -1.938, 14.046], [-16.282, 0.149, 13.894], [-9.459, -0.655, 13.772], [-13.679, 2.25, 13.944], [-7.117, 0.672, 14.061], [-11.467, 4.166, 14.09], [-0.342, -0.432, 14.099], [-5.175, 2.594, 13.924], [-2.712, 4.16, 14.006], [-16.542, 3.291, 13.835], [-14.274, -1.735, 13.5], [-7.541, 4.021, 13.739], [-12.072, 0.236, 13.84], [-4.942, 5.531, 13.536], [-9.724, 2.003, 13.804], [-18.986, 1.174, 13.508], [-2.815, 0.903, 13.663], [-0.422, 2.772, 13.47], [-18.896, 3.311, 11.723], [-16.578, -1.433, 11.723], [-9.626, 4.041, 11.723], [-14.261, 0.392, 11.723], [-7.308, -0.703, 11.723], [-11.943, 2.216, 11.723], [-0.356, 4.771, 11.723], [-4.99, 1.122, 11.723], [-2.673, 2.946, 11.723], [-17.024, 1.248, 11.434], [-14.706, 3.072, 11.434], [-7.754, 1.978, 11.434], [-12.389, -1.672, 11.434], [-5.436, 3.802, 11.434], [-10.071, 0.153, 11.434], [-19.341, -0.577, 11.434], [-3.118, 5.627, 11.434], [-0.801, 0.883, 11.434], [-19.251, 1.514, 9.505], [-16.934, 3.338, 9.505], [-9.981, 2.243, 9.505], [-14.616, -1.406, 9.505], [-7.664, 4.068, 9.505], [-12.299, 0.419, 9.505], [-0.711, 2.973, 9.505], [-5.346, -0.676, 9.505], [-3.028, 1.149, 9.505], [-17.379, -0.55, 9.155], [-15.062, 1.275, 9.155], [-8.109, 0.18, 9.155], [-12.744, 3.099, 9.155], [-5.792, 2.005, 9.155], [-10.427, 4.924, 9.155], [-19.697, -2.374, 9.155], [-3.474, 3.829, 9.155], [-1.156, 5.654, 9.155], [-19.607, -0.284, 7.371], [-17.289, 1.54, 7.371], [-10.337, 0.446, 7.371], [-14.972, 3.365, 7.371], [-8.019, 2.27, 7.371], [-12.654, -1.379, 7.371], [-1.066, 1.176, 7.371], [-5.702, 4.095, 7.371], [-3.384, 5.919, 7.371], [-17.735, -2.348, 7.008], [-15.417, -0.523, 7.008], [-8.464, 4.951, 7.008], [-13.1, 1.302, 7.008], [-6.147, 0.207, 7.008], [-10.782, 3.126, 7.008], [-20.052, 2.396, 7.008], [-3.83, 2.031, 7.008], [-1.512, 3.856, 7.008]]}}, {"contact_thickness": "10 planes", "contact_strains": [0.0307, -0.0437], "area_A2": 137.0, "weight": 0.5, "values": {"electron_barrier_eV": 0.371, "hole_barrier_eV": 0.671, "work_function_of_slab_underside_eV": 4.17, "vacuum_level_change_on_adding_sheet_eV": 0.823, "rigid_work_of_separation_J_per_m2": 2.625, "spacing_between_outer_planes_A": 1.793}, "largest_force_eV_per_A": 0.027, "structure_from_learned_potential": {"cell_A": [[0.0, 6.568, 0.0], [-20.858, -3.284, 0.0], [0.0, 0.0, 28.304]], "symbols": ["Zr", "Se", "Se", "Zr", "Se", "Se", "Zr", "Se", "Se", "Zr", "Se", "Se", "Zr", "Se", "Se", "Zr", "Se", "Se", "Zr", "Se", "Se", "Zr", "Se", "Se", "Zr", "Se", "Se", "Zr", "Se", "Se", "Zr", "Se", "Se", "Ti", "Ti", "Ti", "Ti", "Ti", "Ti", "Ti", "Ti", "Ti", "Ti", "Ti", "Ti", "Ti", "Ti", "Ti", "Ti", "Ti", "Ti", "Ti", "Ti", "Ti", "Ti", "Ti", "Ti", "Ti", "Ti", "Ti", "Ti", "Ti", "Ti", "Ti", "Ti", "Ti", "Ti", "Ti", "Ti", "Ti", "Ti", "Ti", "Ti", "Ti", "Ti", "Ti", "Ti", "Ti", "Ti", "Ti", "Ti", "Ti", "Ti", "Ti", "Ti", "Ti", "Ti", "Ti", "Ti", "Ti", "Ti", "Ti", "Ti", "Ti", "Ti", "Ti", "Ti", "Ti", "Ti", "Ti", "Ti", "Ti", "Ti", "Ti", "Ti", "Ti", "Ti", "Ti", "Ti", "Ti", "Ti", "Ti", "Ti", "Ti", "Ti", "Ti", "Ti", "Ti", "Ti", "Ti", "Ti", "Ti", "Ti"], "positions_A": [[-32.748, 2.367, 19.533], [-32.747, 4.5, 21.303], [-30.915, 3.782, 18.006], [-28.922, 2.609, 19.51], [-28.85, 4.695, 21.223], [-26.766, 3.732, 18.043], [-30.873, 5.748, 19.918], [-30.788, 8.069, 21.158], [-29.187, 6.88, 18.012], [-25.05, 2.595, 19.878], [-25.162, 4.874, 21.21], [-23.148, 3.553, 18.062], [-27.074, 5.927, 19.616], [-27.094, 8.082, 21.195], [-25.245, 7.188, 18.055], [-21.309, 2.552, 19.77], [-21.456, 4.749, 21.262], [-19.384, 3.445, 18.041], [-23.275, 5.896, 19.559], [-23.203, 7.966, 21.304], [-21.317, 7.037, 17.979], [-17.533, 2.356, 19.686], [-17.579, 4.565, 21.198], [-15.532, 3.44, 18.004], [-19.54, 5.669, 19.726], [-19.428, 7.882, 21.254], [-17.663, 6.664, 18.044], [-13.819, 2.323, 19.839], [-13.749, 4.6, 21.219], [-11.932, 3.283, 18.186], [-15.641, 5.65, 19.672], [-15.727, 7.783, 21.298], [-13.849, 6.788, 17.941], [-18.551, -1.616, 16.162], [-15.999, 0.448, 16.173], [-9.335, -1.202, 16.326], [-13.703, 2.302, 16.373], [-7.562, 0.803, 16.198], [-11.733, 4.191, 15.927], [-0.333, -0.42, 16.335], [-5.019, 2.321, 16.268], [-2.542, 4.361, 16.359], [-16.578, 3.023, 15.682], [-14.431, -1.607, 16.047], [-7.248, 3.677, 15.706], [-11.975, 0.187, 16.056], [-5.104, 5.635, 15.914], [-9.908, 2.324, 16.177], [-18.84, 1.347, 15.982], [-2.72, 0.891, 15.676], [-0.35, 2.661, 15.716], [-18.896, 3.311, 13.984], [-16.578, -1.433, 13.984], [-9.626, 4.041, 13.984], [-14.261, 0.392, 13.984], [-7.308, -0.703, 13.984], [-11.943, 2.216, 13.984], [-0.356, 4.771, 13.984], [-4.99, 1.122, 13.984], [-2.673, 2.946, 13.984], [-17.024, 1.248, 13.639], [-14.706, 3.072, 13.639], [-7.754, 1.978, 13.639], [-12.389, -1.672, 13.639], [-5.436, 3.802, 13.639], [-10.071, 0.153, 13.639], [-19.341, -0.577, 13.639], [-3.118, 5.627, 13.639], [-0.801, 0.883, 13.639], [-19.251, 1.514, 11.747], [-16.934, 3.338, 11.747], [-9.981, 2.243, 11.747], [-14.616, -1.406, 11.747], [-7.664, 4.068, 11.747], [-12.299, 0.419, 11.747], [-0.711, 2.973, 11.747], [-5.346, -0.676, 11.747], [-3.028, 1.149, 11.747], [-17.379, -0.55, 11.359], [-15.062, 1.275, 11.359], [-8.109, 0.18, 11.359], [-12.744, 3.099, 11.359], [-5.792, 2.005, 11.359], [-10.427, 4.924, 11.359], [-19.697, -2.374, 11.359], [-3.474, 3.829, 11.359], [-1.156, 5.654, 11.359], [-19.607, -0.284, 9.493], [-17.289, 1.54, 9.493], [-10.337, 0.446, 9.493], [-14.972, 3.365, 9.493], [-8.019, 2.27, 9.493], [-12.654, -1.379, 9.493], [-1.066, 1.176, 9.493], [-5.702, 4.095, 9.493], [-3.384, 5.919, 9.493], [-17.735, -2.348, 9.065], [-15.417, -0.523, 9.065], [-8.464, 4.951, 9.065], [-13.1, 1.302, 9.065], [-6.147, 0.207, 9.065], [-10.782, 3.126, 9.065], [-20.052, 2.396, 9.065], [-3.83, 2.031, 9.065], [-1.512, 3.856, 9.065], [-19.962, -2.082, 7.36], [-17.645, -0.257, 7.36], [-10.692, -1.352, 7.36], [-15.327, 1.567, 7.36], [-8.374, 0.473, 7.36], [-13.01, 3.392, 7.36], [-1.422, 5.946, 7.36], [-6.057, 2.297, 7.36], [-3.74, 4.122, 7.36], [-18.09, 2.423, 7.0], [-15.773, -2.321, 7.0], [-8.82, 3.153, 7.0], [-13.455, -0.496, 7.0], [-6.502, 4.978, 7.0], [-11.138, 1.328, 7.0], [-20.408, 0.599, 7.0], [-4.185, 0.234, 7.0], [-1.868, 2.058, 7.0]]}, "structure_after_dft": {"cell_A": [[0.0, 6.568, 0.0], [-20.858, -3.284, 0.0], [0.0, 0.0, 28.304]], "symbols": ["Zr", "Se", "Se", "Zr", "Se", "Se", "Zr", "Se", "Se", "Zr", "Se", "Se", "Zr", "Se", "Se", "Zr", "Se", "Se", "Zr", "Se", "Se", "Zr", "Se", "Se", "Zr", "Se", "Se", "Zr", "Se", "Se", "Zr", "Se", "Se", "Ti", "Ti", "Ti", "Ti", "Ti", "Ti", "Ti", "Ti", "Ti", "Ti", "Ti", "Ti", "Ti", "Ti", "Ti", "Ti", "Ti", "Ti", "Ti", "Ti", "Ti", "Ti", "Ti", "Ti", "Ti", "Ti", "Ti", "Ti", "Ti", "Ti", "Ti", "Ti", "Ti", "Ti", "Ti", "Ti", "Ti", "Ti", "Ti", "Ti", "Ti", "Ti", "Ti", "Ti", "Ti", "Ti", "Ti", "Ti", "Ti", "Ti", "Ti", "Ti", "Ti", "Ti", "Ti", "Ti", "Ti", "Ti", "Ti", "Ti", "Ti", "Ti", "Ti", "Ti", "Ti", "Ti", "Ti", "Ti", "Ti", "Ti", "Ti", "Ti", "Ti", "Ti", "Ti", "Ti", "Ti", "Ti", "Ti", "Ti", "Ti", "Ti", "Ti", "Ti", "Ti", "Ti", "Ti", "Ti", "Ti", "Ti"], "positions_A": [[-32.752, 2.419, 19.466], [-32.847, 4.529, 21.301], [-30.993, 3.856, 17.962], [-29.036, 2.608, 19.4], [-28.894, 4.659, 21.203], [-26.812, 3.742, 18.06], [-30.914, 5.672, 19.932], [-30.85, 8.044, 21.096], [-29.315, 6.85, 17.979], [-25.197, 2.548, 19.923], [-25.212, 4.876, 21.116], [-23.286, 3.382, 18.043], [-27.158, 5.965, 19.578], [-27.216, 8.071, 21.196], [-25.417, 7.252, 18.013], [-21.375, 2.546, 19.803], [-21.554, 4.78, 21.112], [-19.567, 3.453, 17.97], [-23.458, 5.82, 19.252], [-23.276, 7.872, 21.177], [-21.394, 7.054, 17.958], [-17.585, 2.311, 19.385], [-17.628, 4.519, 21.079], [-15.515, 3.51, 18.026], [-19.51, 5.657, 19.673], [-19.461, 7.883, 21.134], [-17.721, 6.581, 17.935], [-13.911, 2.558, 20.009], [-13.819, 4.787, 21.273], [-12.052, 3.301, 18.27], [-15.754, 5.768, 19.608], [-15.842, 7.862, 21.228], [-13.89, 6.904, 17.956], [-18.572, -1.658, 16.131], [-15.979, 0.45, 16.195], [-9.458, -1.171, 16.306], [-13.78, 2.369, 16.337], [-7.549, 0.78, 16.168], [-11.814, 4.135, 16.008], [-0.46, -0.472, 16.288], [-5.052, 2.336, 16.248], [-2.666, 4.316, 16.322], [-16.592, 3.003, 15.728], [-14.422, -1.573, 16.1], [-7.273, 3.712, 15.756], [-12.077, 0.197, 16.056], [-5.15, 5.654, 15.897], [-9.916, 2.247, 16.018], [-18.868, 1.486, 16.107], [-2.75, 0.958, 15.711], [-0.447, 2.636, 15.74], [-18.896, 3.311, 13.967], [-16.578, -1.433, 13.967], [-9.626, 4.041, 13.967], [-14.261, 0.392, 13.967], [-7.308, -0.703, 13.967], [-11.943, 2.216, 13.967], [-0.356, 4.771, 13.967], [-4.99, 1.122, 13.967], [-2.673, 2.946, 13.967], [-17.024, 1.248, 13.658], [-14.706, 3.072, 13.658], [-7.754, 1.978, 13.658], [-12.389, -1.672, 13.658], [-5.436, 3.802, 13.658], [-10.071, 0.153, 13.658], [-19.341, -0.577, 13.658], [-3.118, 5.627, 13.658], [-0.801, 0.883, 13.658], [-19.251, 1.514, 11.756], [-16.934, 3.338, 11.756], [-9.981, 2.243, 11.756], [-14.616, -1.406, 11.756], [-7.664, 4.068, 11.756], [-12.299, 0.419, 11.756], [-0.711, 2.973, 11.756], [-5.346, -0.676, 11.756], [-3.028, 1.149, 11.756], [-17.379, -0.55, 11.398], [-15.062, 1.275, 11.398], [-8.109, 0.18, 11.398], [-12.744, 3.099, 11.398], [-5.792, 2.005, 11.398], [-10.427, 4.924, 11.398], [-19.697, -2.374, 11.398], [-3.474, 3.829, 11.398], [-1.156, 5.654, 11.398], [-19.607, -0.284, 9.515], [-17.289, 1.54, 9.515], [-10.337, 0.446, 9.515], [-14.972, 3.365, 9.515], [-8.019, 2.27, 9.515], [-12.654, -1.379, 9.515], [-1.066, 1.176, 9.515], [-5.702, 4.095, 9.515], [-3.384, 5.919, 9.515], [-17.735, -2.348, 9.149], [-15.417, -0.523, 9.149], [-8.464, 4.951, 9.149], [-13.1, 1.302, 9.149], [-6.147, 0.207, 9.149], [-10.782, 3.126, 9.149], [-20.052, 2.396, 9.149], [-3.83, 2.031, 9.149], [-1.512, 3.856, 9.149], [-19.962, -2.082, 7.372], [-17.645, -0.257, 7.372], [-10.692, -1.352, 7.372], [-15.327, 1.567, 7.372], [-8.374, 0.473, 7.372], [-13.01, 3.392, 7.372], [-1.422, 5.946, 7.372], [-6.057, 2.297, 7.372], [-3.74, 4.122, 7.372], [-18.09, 2.423, 7.006], [-15.773, -2.321, 7.006], [-8.82, 3.153, 7.006], [-13.455, -0.496, 7.006], [-6.502, 4.978, 7.006], [-11.138, 1.328, 7.006], [-20.408, 0.599, 7.006], [-4.185, 0.234, 7.006], [-1.868, 2.058, 7.006]]}}], "notes_on_the_results": {"notes": ["in the first cell, the contact's top atoms have rearranged, by up to 0.52 Å over the learned potential's relaxation and DFT's, while the slab's underside was held flat, so the barriers and the step in the vacuum level include any change that this makes in the contact", "in the second cell, the contact's top atoms have rearranged, by up to 0.55 Å over the learned potential's relaxation and DFT's, while the slab's underside was held flat, so the barriers and the step in the vacuum level include any change that this makes in the contact", "a bond in the sheet has changed by over 10%, so the barriers only say where the free sheet's edges would lie"]}, "run_times": ["starting structure from the learned potential PET-MAD, 2 runs (105 to 123 atoms): 83 to 103 s each on 16 vCPUs (Intel Xeon).", "r²SCAN+rVV10 relaxation in our DFT code, 2 runs (105 to 123 atoms): 775 to 1,373 s each on 60 vCPUs (AMD EPYC).", "r²SCAN+rVV10 single point in our DFT code, 2 runs (105 to 123 atoms): 213 to 237 s each on 60 vCPUs (AMD EPYC).", "r²SCAN+rVV10 single points on the whole and its two parts in our DFT code, 2 runs (105 to 123 atoms): 254 to 353 s each on 60 vCPUs (AMD EPYC)."]}